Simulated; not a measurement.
{"formula": "Ca3LaIn4", "space_group": "P4/mmm", "property": "optical response and colour of a metal", "method": {"name": "r²SCAN", "program": "dft", "known_error": "In our tests on 21 metals, its reflectance near 633 nm missed the measured one by 4 percentage points in the median, but by 19 to 28 in copper, TiN and AuAl₂, and in an earlier test by 38 in VN."}, "notes": ["The spectrum is that of independent particles, without local fields or spin–orbit coupling. The free electrons' damping isn't calculated, but taken as 0.1 eV. The transitions between bands are smeared by 0.1 eV, and their lifetimes, which would smooth peaks and dips, are left out.", "A reflectance is a flat surface's at normal incidence, and the colour is that of its mirror reflection in daylight. They and ε are means over polarisations. The film is free-standing and has that mean ε, and the sunlight is AM1.5G. The sphere is far smaller than the wavelength, and a value for a range is a mean over photon energy.", "r²SCAN misplaces the f levels of La, so the transitions from or to them are unreliable.", "The lowest plasmon is taken as the first energy at which ε₁ rises through zero with an ε₂ under 2, or under 5 if that zero is sharp. The strongest peak of energy loss can lie far higher. Over 8 eV ε₁ often grazes zero, so the plasmon can be many eV wide, and another zero could have counted. Its energy hasn't been tested against measurement."], "values": {"unscreened_plasma_energy_of_free_electrons_eV": 4.57, "least_unscreened_plasma_energy_over_polarisations_eV": 3.99, "polarisation_of_plasmon_and_onset": "across c", "lowest_plasmon_eV": 10.74, "interband_onset_eV": null, "reflectance_percent": {"450 nm": 57, "550 nm": 61, "633 nm": 64, "650 nm": 64}, "permittivity_at_633_nm": {"ε1": -9.2, "ε2": 18}, "interband_ε2": {"0.5 eV": 52, "0.75 eV": 33, "1 eV": 24, "1.25 eV": 23, "1.5 eV": 26, "2 eV": 17, "3 eV": 8.5, "5 eV": 4.7}, "plasmonic_quality_−ε1/ε2_at_633_nm": 0.51, "colour_CIELAB": {"L*": 83, "a*": 1, "b*": 3, "C*": 4}, "sunlight_absorbed_by_an_opaque_piece_percent": 36, "daylight_through_a_10_nm_film_percent": 28, "width_of_hyperbolic_range_eV": 0.0, "absorption_of_a_small_sphere_in_water_um2_per_um3": {"400 to 700 nm": 21, "700 to 1350 nm": 5.6}, "mean_interband_ε2_from_800_to_2500_nm": 30}, "structure": {"cell": {"a": 3.855, "c": 15.583}, "sites": [["Ca", "1a", 0, 0, 0], ["Ca", "2g", 0, 0, 0.2442], ["La", "1b", 0, 0, 0.5], ["In", "2h", 0.5, 0.5, 0.1241], ["In", "2h", 0.5, 0.5, 0.3654]], "relaxed_in": "r²SCAN", "starting_structure": "a guess, made by putting other elements into a known structure and scaling its cell"}, "ground_state": {"method": "r²SCAN", "program": "dft", "energy_above_hull_meV_per_atom": 8, "magnetic_order": "none"}, "notes_on_the_results": {"notes": ["The free electrons' plasma energy is 4.57 eV (4.8 across c and 4.0 along c). The plasmon is given for light polarised across c, where the crystal conducts best. With the transitions between bands, the lowest plasmon lies at 10.74 eV, where that polarisation's ε₁ rises through zero and ε₂, with the free electrons' part, is 0.52.", "Up to 8 eV, the mean ε₂ of the transitions between bands has a local peak of 4.7 at 5.1 eV. For light polarised across c, the ε₂ of the transitions between bands is already over 1 at 0.3 eV, the lowest energy that is looked at, so no onset is given. A clear window, in which it stays under 1 just above the plasmon, is looked for only where the plasmon lies under 5 eV.", "Between 0.5 and 5 eV, a small sphere of it in water absorbs with its most prominent peak at 4.65 eV, where its cross-section for each volume is 120 μm² per μm³ and ε is −2.1 + 3.2i for the polarisation that absorbs most. The sphere's plasmon needs ε₁ near −3.5 and a small ε₂."]}, "run_times": {"this_property": ["r²SCAN single point with independent-particle optics (8 atoms, 256 k-points, 128-point k-mesh for the optics, 141 bands, k·p interpolation between the k-points): 3.1 min on 4 vCPUs (Intel Xeon)."]}}